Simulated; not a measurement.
{"formula": "TaB2", "space_group": "I4_1/amd", "property": "barrier to an atom's migration", "of": {"atom": "B", "mechanism": "vacancy", "path": "the easiest that leads in all three directions"}, "method": {"name": "r²SCAN in a supercell, on paths from nudged elastic bands in the learned potential PET-MAD", "program": "The DFT code, with UPET 0.3.1 and ASE 3.30 for the paths", "known_error": ""}, "notes": ["The barrier is the least energy, above the lowest form of one isolated vacancy, at which the hops that were found join into one network in three directions. The energy to make the vacancy, its binding to other defects, and zero-point motion are left out.", "The supercell has 54 atoms and repeats every 8.6 Å, with the crystal's lattice held. The vacancy is neutral, since the crystal is a metal.", "The potential's own figures and the size corrections come from structures that the learned potential PET-MAD relaxed and DFT didn't. The potential was trained on r²SCAN.", "Each energy has its own size correction, for the strain between the defect and its periodic copies, which the potential finds in a cell of 324 atoms.", "The limiting hop is that of DFT's path, and needn't be the one that sets the potential's own barrier.", "The search follows a limited number of forms and hops, and can miss a lower path.", "Fixed settings of the search for hops, unless a run says otherwise: BFGS relaxes the defect's forms to 0.015 eV/Å or for 150 steps, whichever comes first. Each hop is first relaxed halfway along, in up to 5 of the roomiest ways past the atoms in between. Only hops that may bear on a barrier, and a few more, get a band, by one of those ways. Another way gets one only if its middle lies below that band's top, so a lower way can be missed. A band starts with 5 to 9 images between its ends, and has springs of 1 eV/Å² and the improved tangent. FIRE moves it to 0.3 eV/Å or for 25 steps, and then, with its top image climbing and looser limits for the others, to 0.04 eV/Å or for 80 steps. A band that passes a resting place is split there. A top image that hasn't settled is then moved on its own, by BFGS. A hop is given up if its ends relax to other places, if over 0.12 eV/Å is left on its top image, or if an atom jumps over 2.2 Å between images. In a larger cell BFGS relaxes each form and saddle to 0.01 eV/Å or for 110 steps, with a saddle kept from moving along its unstable mode, or along its band if none is found. It counts as lost there if its fastest atom's distance to one of its 4 nearest neighbours changes by over 0.3 Å. Any band still running 120 minutes into the search is stopped, and so is any relaxation at 180 minutes.", "Fixed settings of the denser bands in PET-MAD: up to 12 hops that still have no saddle, and may decide the easiest path or the barrier that was asked for, get such bands from two starts, and keep the lower. Those have 7 to 35 images between their ends, whatever number the run has set, and springs of 5 eV/Å². FIRE moves them whole for up to 250 steps, and only then do their top images climb, by BFGS. They are given up 220 minutes into the search, and in this potential the search's other two limits on time are 180 minutes longer than usual.", "Fixed settings of DFT's correction of a hop: it takes up to 10 quasi-Newton steps, which start from the potential's force constants and move no atom over 0.2 Å. They end once the next is predicted to change the energy by under 0.02 eV, or 0.06 after the last that is allowed, and that change is added. A saddle whose first forces reach 0.15 eV/Å (rms) is also tested by a step off it, if any step is left.", "The values leave out spin–orbit coupling."], "caution": "The crystal's structure or ground state is in some doubt; see the notes after the results.", "values": {"barrier_in_all_three_directions_eV": 1.48, "hops_calculated_in_DFT": [{"between": "two B sites", "length_Å": 1.83, "direction": "in the ac plane", "saddle_above_the_lowest_form_eV": 1.35}, {"between": "two B sites", "length_Å": 1.79, "direction": "along c", "saddle_above_the_lowest_form_eV": 1.48}], "neighbours_of_the_moving_atom": {"at_the_limiting_saddle": "4 Ta at 2.25 Å and 4 B at 2.41 Å", "nearest_other_atom_there": "Ta at 3.10 Å", "nearest_Ta_there_had_they_not_moved": "2.26 Å", "nearest_Ta_when_it_is_on_its_lattice_site": "6 at 2.42 Å"}, "size_correction_in_the_barrier_eV": 0.01, "by_the_learned_potential_alone": {"barrier_in_all_three_directions_eV": 1.68, "energies_along_the_limiting_hop_without_size_correction_eV": [0.0, 0.34, 1.16, 1.65, 1.31, 0.45, 0.0], "limiting_hop_bows_by_Å": 0.0}}, "structure": {"origin_choice": 2, "cell": {"a": 3.189, "c": 10.739}, "sites": [["Ta", "4a", 0, 0.75, 0.125], ["B", "8e", 0, 0.25, 0.2917]], "relaxed_in": "r²SCAN", "starting_structure": "a calculated one from the Alexandria database"}, "ground_state": {"method": "r²SCAN", "program": "dft", "energy_above_hull_meV_per_atom": 75, "magnetic_order": "none"}, "notes_on_the_results": {"notes": ["On the potential's vacancy and saddle, r²SCAN found forces of 0.17 eV/Å (rms). Relaxing them in r²SCAN moved atoms by up to 0.05 Å. That took 1 step for the vacancy and 1 step for the saddle.", "The easiest path, which crosses the crystal along a, or along a like direction in a separate row, takes 1.35 eV, by a calculation that rests partly on structures which only the potential relaxed.", "In the supercell the potential has 1.71 eV for the saddle that limits its own easiest path, and on the same structures, with no atom moved, a second potential, PET-OMat, has 1.33 eV.", "The remaining notes are on the crystal's structure and ground state.", "Another structure of this formula, a measured one (COD 1510838) in space group P6/mmm, lies 11 meV per atom below the crystal."]}, "run_times": {"this_property": ["The learned potential PET-MAD, relaxations and nudged elastic bands for a vacancy's hops, then single points of the smaller cell in PET-OMat (53 atoms, at least 2 paths, minima and saddles relaxed again with 323 atoms): 2.0 min on 16 vCPUs (AMD EPYC).", "The learned potential PET-MAD, finite-difference Hessian to precondition DFT's steps, 3 runs (53 atoms): 39 to 46 s each on 4 vCPUs (AMD EPYC), summing to 2.2 min.", "r²SCAN single point, 8 runs (53 atoms, 5×5×5 k-mesh): 25 to 73 s each on 16 vCPUs, summing to 6.0 min.", "Together these used 2.3 vCPU-hours."]}}